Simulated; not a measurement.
{"formula": "Sr2Bi2O5", "space_group": "P2_1/m", "property": "point defect", "of": {"defect": "O vacancy", "site": ["O", "4f", 0.1719, 0.5106, 0.4091]}, "method": {"name": "DD-RSH-CAM supercell at one k-point, with the atoms held where r²SCAN left them after a search in PBEsol, and corrected for its size", "program": "VASP 6.6.1, with our DFT code for the band gap and the permittivities, and pydefect 0.10.1 for the correction", "known_error": "Seven anion vacancies' levels were 0.2 eV from measured ones on average."}, "notes": ["Only the nearest neighbours are listed, so longer bonds may be left out.", "In our tests on nine oxides of Zn, Cd or main-group metals, DD-RSH-CAM's gap was always wider than the measured one, by 0.7 eV on average. So this gap may be too wide, and levels may lie nearer one edge or both than is given."], "caution": "Some of these results are doubtful; see the notes after them.", "values": {"host_band_gap_eV": 4.07, "stable_charges": [2, 1, 0], "further_charges_may_be_stable": true, "transition_levels": [{"charges": "+2/+1", "above_valence_band_eV": 2.15, "below_conduction_band_eV": 1.92}, {"charges": "+1/0", "above_valence_band_eV": 2.61, "below_conduction_band_eV": 1.46}]}, "structure": {"cell": {"a": 7.433, "b": 6.186, "c": 7.666, "beta": 104.49}, "sites": [["Sr", "2e", 0.1058, 0.25, 0.1495], ["Sr", "2e", 0.1325, 0.25, 0.6579], ["Bi", "2e", 0.617, 0.25, 0.0364], ["Bi", "2e", 0.6333, 0.25, 0.5256], ["O", "2e", 0.5162, 0.25, 0.7518], ["O", "4f", 0.1719, 0.5106, 0.4091], ["O", "4f", 0.1865, 0.5106, 0.9276]], "relaxed_in": "r²SCAN", "starting_structure": "a calculated one from the Materials Project"}, "ground_state": {"method": "r²SCAN", "program": "our DFT code", "energy_above_hull_meV_per_atom": 0, "magnetic_order": "none"}, "notes_on_the_results": {"notes": ["Charges from +2 to 0 were calculated, in a supercell of 54 atoms whose images lie 9.7 Å apart. There, at one mean-value k-point, away from Γ, VASP relaxed ten defect structures with PBEsol, and then, with r²SCAN, the best at each charge that the defect held. A relaxation stops, often at its first step in the second functional, once it is predicted to gain under 4 meV more in the first or 8 meV in the second, and that gain is counted. One that runs out of steps may have up to 50 meV left. The size correction (after Kumagai and Oba) uses a static permittivity of 8.6 to 10.5 by axis. Of three sites it is on the one that is lowest at a charge of +2, by 0.17 and 1.28 eV in PBEsol. Its other charges were started only there, and on another site its levels may differ.", "VASP then ran DD-RSH-CAM on three of the defect's structures and on the perfect cell, with the atoms held. Those are the states that were stable in r²SCAN or might become so, and the hybrid hasn't tested any other charge. The valence-band top is the perfect cell's highest level, moved by r²SCAN's step from its k-point to the true top, and the gap of 4.1 eV is DD-RSH-CAM's by our DFT code. These values leave out spin–orbit coupling, which narrows the ground state's gap by 0.06 eV. DD-RSH-CAM's share of exact exchange falls from 100% at short range to 24% at long range, which is the inverse of the crystal's electronic permittivity, and is half way between at 0.4 Å.", "As the Fermi level rises through the gap, the defect's charge goes from +2 to +1, then 0. (+2/+1) lies 2.15 eV above the valence-band top and 1.92 eV below the conduction-band bottom. (+1/0) lies 2.61 eV above the valence-band top and 1.46 eV below the conduction-band bottom. No negative state was found to be stable in the gap.", "Counting from the valence-band top, the study from r²SCAN's energies, in HSE06's gap of 3.2 eV, has (+2/+1) at 1.48 eV; (+1/0) at 1.89 eV. That puts (+2/+1) 1.73 eV and (+1/0) 1.32 eV below HSE06's conduction-band bottom.", "At a charge of +2, one O atom nearby moves 1.1 Å towards the site, and then has 2 Bi at 2.14 to 2.18 Å and 2 Sr at 2.75 to 2.82 Å. At a charge of +1, with one unpaired electron and 68% of the atoms' spin on one Bi, its nearest Bi (at first 2.04 Å away) moves by under 0.05 Å on average. At a charge of 0, its nearest Bi (at first 2.04 Å away) moves about 0.15 Å inwards.", "At a charge of +2, DD-RSH-CAM leaves a force of 1.3 eV/Å, net of any in the perfect cell, on an atom, so that state might gain up to some tenths of an eV by relaxing.", "No run was made at a negative charge, since the search stops where PBEsol shows no level of the defect's own for more electrons, so such a state isn't ruled out.", "The remaining notes are on the crystal's structure and ground state.", "Without spin–orbit coupling, a wide gap in r²SCAN of an oxide of Bi is typically within about 10% of the measured edge of absorption."]}, "run_times": {"this_property": ["Our DFT code, r²SCAN DFPT permittivity and Born charges with their ground state (18 atoms, 48 k-points, further k-points of its own for the field's response): 42 s on 16 vCPUs (AMD EPYC).", "Our DFT code, RPA@r²SCAN dielectric matrix at one q-point with its ground state (18 atoms, 2 k-points, 1,424 empty bands, 150 eV screening cutoff): 42 s on 16 vCPUs (AMD EPYC).", "Our DFT code, DD-RSH-CAM single point (18 atoms, 24 k-points): 1.8 min on 16 vCPUs (AMD EPYC).", "Our DFT code, DD-RSH-CAM's screened stand-in single point with band energies (18 atoms, 24 k-points, bands at 3 k-points): 2.1 min on 16 vCPUs (AMD EPYC).", "Our DFT code, r²SCAN single point (18 atoms, 24 k-points): 19 s on 4 vCPUs (Intel Xeon Platinum 8259CL).", "Our DFT code, HSE06 single point with band energies (18 atoms, 24 k-points, bands at 3 k-points): 1.8 min on 16 vCPUs (AMD EPYC).", "Our DFT code, r²SCAN single point with band energies (18 atoms, 75 k-points, bands at 4 k-points): 19 s on 4 vCPUs (AMD EPYC).", "Our DFT code, r²SCAN DFPT Γ-point phonons, permittivity and Born charges with their ground state (18 atoms, 48 k-points, further k-points of its own for the field's response): 92 s on 16 vCPUs (AMD EPYC).", "pydefect, finite-size charge corrections, 10 runs: 2 to 3 s each on 4 vCPUs, summing to 25 s.", "Its runs, timed or not, include those on the perfect crystal, and the semilocal search for the defect's structures."]}}